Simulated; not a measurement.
{"material": "Pm-3m HoRh(111) on P6₃/mmc Er(0001)", "family": "joints between two conductors", "design": {"substrate": "Er", "film": "HoRh", "fit": 1}, "method": "One abrupt interface between two stoichiometric slabs in vacuum, at 0 K, with the film strained to the substrate. Indices are on the axes of each space group's standard setting. Each crystal was relaxed beforehand in r²SCAN+rVV10 in VASP. The learned potential PET-MAD ranked its faces and endings, and with D3 chose the arrangement, and but for magnetic metals and some other magnets set the film's thinning and inner displacements and each slab's far face, which DFT holds as they are. r²SCAN+rVV10 in our DFT code (PAW, 480 eV, dipole correction) relaxed up to 6 Å on each side of the interface, and the same atoms of each slab alone, for up to three pairs of endings. The values are those of the pair with the highest work of separation less the cost of its two cuts, which is the potential's less what the bare slabs gain in DFT.", "check_against_measurements": {"summary": "The works were compared with published values for 30 pairs. The 6 pairs of solid elements, whose values rest on estimated surface energies, were 0.27 J/m² off (root mean square), but the 24 of a metal on a carbide, nitride or boride, mostly measured as liquid drops and then raised by 28% (the median by which the solid metals' calculated surface energies exceed their liquids' measured surface tensions), were 1.3 J/m² too high on average, and their differences hardly beat predicting none (1.15 against 1.26 J/m²). The work functions of 41 faces, nearly all of elements, were 0.31 eV off, and 0.11 eV too low on average. Works between other compounds, and the distance, are unchecked. About a fifth of the library was added after this comparison: most of its magnets, ordered alloys and semimetals, every crystal of over 24 atoms, and those with Pr, Nd or a noble gas.", "properties": {"work of separation": {"bar": "missed, with an error in a change of 1.18 J/m², against a bar of 0.45 and 1.44 for predicting no change", "least_change_taken_as_resolved": "1.45 J/m²"}, "contact potential": {"bar": "missed, with an error in a change of 0.41 eV, against a bar of 0.30 and 0.82 for predicting no change", "least_change_taken_as_resolved": "0.45 eV"}}}, "known_limit": "Where our DFT code holds a lanthanide's 4f shell in the core, it uses pslibrary's PAW files with an added f projector. That projector was set by agreement with VASP, so a repeat in VASP isn't wholly independent.", "warnings": ["The 4f electrons of Ho and Er are held in the core, as for a trivalent atom, by pslibrary's PAW files with an added f projector that was set by agreement with VASP.", "Nothing tests how far the two crystals would react in time, or whether this interface could be grown. Other faces, endings or oxygen contents can give very different values."], "substrate": {"formula": "Er", "space_group": "P6_3/mmc", "lattice_lengths_A": [3.568, 3.568, 5.516], "face": "(0001)", "cells_in_the_ending": 1, "outer_planes_before_relaxing": "Er, Er at 2.8 Å", "bare_work_function_eV": 3.39}, "film": {"formula": "HoRh", "space_group": "Pm-3m", "lattice_lengths_A": [3.374, 3.374, 3.374], "face": "(111)", "cells_in_the_ending": 1, "outer_planes_before_relaxing": "Rh, Ho at 1.0 Å, Rh at 1.9 Å, Ho at 2.9 Å", "on_the_relaxed_bare_face": "each element's outermost atom lies at a depth of 0.0 Å for Rh and 0.4 Å for Ho", "note": "The lattice lengths are the unstrained crystal's, and the bare levels the strained film's.", "bare_work_function_eV": 3.99}, "fit": "4 cells of HoRh(111) on 7 of Er(0001), with [1-10] along [5-4-10], in 77.2 Å² and 83 atoms; the film is strained by −1.1% and −1.1% in the plane and +1.3% along its normal", "values": {"work_of_separation_J_per_m2": 3.51, "shortest_distance_across_A": 2.55, "contact_potential_eV": 0.6}, "standard_errors": {}, "definitions": {"work_of_separation_J_per_m2": "The energy to part the interface into two relaxed slabs, with the film still strained.", "shortest_distance_across_A": "The shortest distance between an atom of the substrate and one of the film.", "contact_potential_eV": "The film's work function less the substrate's, on the bare faces that join."}, "search": ["the learned potential PET-MAD, with D3's dispersion, relaxed 32 placings of 2 pairs of endings, and has a work of separation of 3.29 J/m² for this one", "Er ends, before relaxing and in one cell of its face, in Er, Er at 2.8 Å", "HoRh ends, before relaxing and in one cell of its face, in Rh, Ho at 1.0 Å, Rh at 1.9 Å, Ho at 2.9 Å", "the potential has no spin, and was given Y in place of Er and Y in place of Ho"], "other_endings": [], "bonding": "shortest distance across 2.55 Å (Rh–Er, the film's atom first); contacts within 1.17 times their covalent radii and 0.7 Å of both atoms' shortest: Rh–Er 16.8 per nm² at 2.55–3.06 Å, Ho–Er 7.8 per nm² at 3.21–3.52 Å", "structure": {"cell_A": [[-1.784, 9.271, 0.0], [-7.137, -6.181, 0.0], [0.0, 0.0, 38.4]], "symbols": "Er Er Er Er Er Er Er Er Er Er Er Er Er Er Er Er Er Er Er Er Er Er Er Er Er Er Er Er Er Er Er Er Er Er Er Ho Rh Ho Rh Ho Rh Ho Rh Ho Rh Ho Rh Ho Rh Ho Rh Ho Rh Ho Rh Ho Rh Ho Rh Ho Rh Ho Rh Ho Rh Ho Rh Ho Rh Ho Rh Ho Rh Ho Rh Ho Rh Ho Rh Ho Rh Ho Rh", "substrate_atoms": 35, "positions_from_the_learned_potential_A": [[-3.57, -2.07, 7.01], [-5.35, -1.03, 9.78], [-3.57, -2.06, 12.67], [-5.32, -1.04, 15.57], [-3.57, -2.07, 19.2], [-5.35, 1.02, 7.01], [-7.14, 2.06, 9.78], [-5.35, 1.03, 12.67], [-7.13, 2.06, 15.57], [-5.28, 1.13, 18.44], [-1.78, 1.02, 7.01], [-3.57, 2.06, 9.78], [-1.78, 1.03, 12.67], [-3.56, 2.06, 15.5], [-1.63, 1.02, 18.45], [-3.57, 4.11, 7.01], [-5.35, 5.15, 9.78], [-3.57, 4.12, 12.67], [-5.36, 5.19, 15.58], [-3.65, 3.99, 18.44], [-7.14, 4.11, 7.01], [-7.14, -4.12, 9.78], [-7.14, 4.12, 12.67], [-7.13, -4.12, 15.51], [-7.27, 4.12, 18.45], [-7.14, -2.07, 7.01], [-1.78, 5.15, 9.78], [-7.14, -2.06, 12.67], [-1.79, 5.15, 15.5], [-7.21, -1.93, 18.44], [-1.78, 7.2, 7.01], [-1.78, -1.03, 9.78], [-1.78, 7.21, 12.67], [-1.81, -1.06, 15.57], [-1.73, 7.09, 18.44], [-3.57, -2.07, 31.39], [-2.69, 0.51, 30.31], [-2.68, 7.72, 29.39], [-3.57, -2.06, 28.46], [-2.68, 0.51, 27.39], [-2.68, 7.72, 26.41], [-3.58, -2.06, 25.39], [-2.73, 0.53, 24.39], [-2.71, 7.79, 23.41], [-3.58, -2.07, 22.31], [-3.01, 0.67, 21.39], [-2.88, 8.26, 20.44], [-4.47, 2.57, 31.39], [-3.58, 5.15, 30.31], [-1.79, 3.08, 29.39], [-4.47, 2.57, 28.46], [-3.57, 5.15, 27.39], [-1.79, 3.09, 26.41], [-4.47, 2.56, 25.4], [-3.55, 5.17, 24.4], [-1.79, 3.08, 23.41], [-4.49, 2.68, 22.47], [-3.27, 5.35, 21.39], [-1.81, 3.09, 20.35], [-7.14, -5.16, 31.39], [-6.25, -2.58, 30.31], [-6.25, 4.63, 29.39], [-7.14, -5.15, 28.46], [-6.25, -2.58, 27.39], [-6.25, 4.63, 26.41], [-7.13, -5.15, 25.4], [-6.25, -2.62, 24.39], [-6.18, 4.63, 23.41], [-7.22, -5.24, 22.48], [-6.24, -2.95, 21.38], [-5.69, 4.54, 20.44], [-8.03, -0.52, 31.39], [-7.15, 2.06, 30.31], [-5.36, -0.01, 29.39], [-8.03, -0.52, 28.46], [-7.14, 2.06, 27.39], [-5.36, -0.0, 26.41], [-8.04, -0.51, 25.4], [-7.14, 2.06, 24.34], [-5.4, -0.07, 23.41], [-7.93, -0.56, 22.48], [-7.14, 2.05, 21.32], [-5.71, -0.45, 20.44]], "relaxed_positions_A": [[-3.57, -2.07, 7.01], [-5.35, -1.03, 9.78], [-3.57, -2.06, 12.67], [-5.34, -1.03, 15.43], [-3.56, -2.06, 19.01], [-5.35, 1.02, 7.01], [-7.14, 2.06, 9.78], [-5.35, 1.03, 12.67], [-7.15, 2.07, 15.48], [-5.3, 1.09, 18.2], [-1.78, 1.02, 7.01], [-3.57, 2.06, 9.78], [-1.78, 1.03, 12.67], [-3.57, 2.07, 15.41], [-1.63, 1.02, 18.24], [-3.57, 4.11, 7.01], [-5.35, 5.15, 9.78], [-3.57, 4.12, 12.67], [-5.36, 5.19, 15.45], [-3.65, 3.96, 18.27], [-7.14, 4.11, 7.01], [-7.14, -4.12, 9.78], [-7.14, 4.12, 12.67], [-7.13, -4.1, 15.4], [-7.25, 4.12, 18.23], [-7.14, -2.07, 7.01], [-1.78, 5.15, 9.78], [-7.14, -2.06, 12.67], [-1.8, 5.16, 15.41], [-7.2, -1.95, 18.26], [-1.78, 7.2, 7.01], [-1.78, -1.03, 9.78], [-1.78, 7.21, 12.67], [-1.83, -1.03, 15.44], [-1.73, 7.1, 18.24], [-3.56, -2.07, 31.03], [-2.68, 0.51, 29.94], [-2.67, 7.71, 29.03], [-3.56, -2.07, 28.09], [-2.67, 0.51, 27.03], [-2.67, 7.72, 26.05], [-3.56, -2.07, 25.06], [-2.72, 0.52, 24.08], [-2.69, 7.81, 23.12], [-3.56, -2.06, 22.06], [-2.99, 0.68, 21.14], [-2.9, 8.23, 20.21], [-4.46, 2.56, 31.03], [-3.57, 5.14, 29.94], [-1.78, 3.08, 29.03], [-4.46, 2.57, 28.09], [-3.56, 5.14, 27.03], [-1.78, 3.08, 26.05], [-4.46, 2.55, 25.08], [-3.53, 5.18, 24.08], [-1.78, 3.08, 23.12], [-4.49, 2.66, 22.2], [-3.26, 5.34, 21.14], [-1.76, 3.08, 20.14], [-7.13, -5.16, 31.03], [-6.24, -2.59, 29.94], [-6.24, 4.62, 29.03], [-7.13, -5.16, 28.09], [-6.24, -2.58, 27.03], [-6.24, 4.63, 26.05], [-7.12, -5.15, 25.08], [-6.23, -2.62, 24.09], [-6.15, 4.61, 23.13], [-7.19, -5.23, 22.18], [-6.22, -2.92, 21.16], [-5.71, 4.61, 20.22], [-8.03, -0.53, 31.03], [-7.14, 2.05, 29.94], [-5.35, -0.01, 29.03], [-8.03, -0.52, 28.09], [-7.13, 2.05, 27.03], [-5.35, -0.01, 26.05], [-8.04, -0.51, 25.08], [-7.13, 2.06, 24.06], [-5.41, -0.07, 23.13], [-7.94, -0.53, 22.2], [-7.12, 2.06, 21.07], [-5.67, -0.45, 20.21]], "largest_force_eV_per_A": 0.032}, "run_times": ["structure search with the learned potential PET-MAD and D3 (83 atoms): 157 s on 16 vCPUs (AMD EPYC).", "r²SCAN+rVV10 relaxation of a slab in our DFT code, 3 runs (35 to 83 atoms): 49 to 219 s each on 16 vCPUs (AMD EPYC, Intel Xeon).", "r²SCAN+rVV10 single point of a slab in our DFT code, 3 runs (35 to 83 atoms): 58 to 258 s each on 16 vCPUs (AMD EPYC, Intel Xeon)."]}